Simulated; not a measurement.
{"material": "amorphous SiO₂/largely crystalline HfO₂ with an oxide layer of 75% Be and 25% Tb", "family": "dipole layers between amorphous silica and largely crystalline hafnia", "design": {"dopant": "Be", "codopant": "Tb", "share": 25}, "added_cations_1e14_per_cm2": {"Be": 5.44, "Tb": 1.81}, "method": "Learned potentials made this structure. NEP89 quenched the two films, and PET-MAD relaxed them, and then, with every mass set to 25 u, melted the middle of the stack at 5000 K, held it at 3200 K for 4.5 ps, cooled it to 1400 K in 9 ps and then to 100 K, and relaxed it. r²SCAN in our DFT code at 500 eV (PAW, Γ point, dipole correction) then relaxed it for up to 12 steps, towards 0.12 eV/Å. Atoms tagged 0 stayed where the potentials put them, and those tagged 2 moved as one body. The undoped stacks' and crystalline oxides' values were calculated beforehand in our DFT code, with the same PAW files. A threshold shift is the vacuum step of a blank, which is the same stack with a layer of HfO₂, less this stack's. The learned potential is poor for open 4f shells, so it melted Y in place of Tb, and only the DFT relaxation tells the two apart. There Tb is trivalent, with its 4f electrons held in the core, so their levels are left out of the gap.", "check_against_measurements": "This method missed its check: for six elements, differences between mean shifts were 0.32 V off, where 0.25 was allowed and predicting no change gives 0.44. That supports a large change's direction, and not its size. The other quantities are unchecked. No measured shift was compared for Be. No measured shift was compared for Tb.", "limits": "There is no silicon channel, gate metal or fixed charge, and the layer was put at the interface by hand. The potentials have no explicit long-range electrostatics. PET-MAD's energies favour large dipoles more than r²SCAN's do, so it probably exaggerates differences between layers. The slab's free faces can set its gap. The melt's height is fixed by an assumed volume for each oxide, which the added thickness mostly repeats.", "note": "This is one small glass. Its step scatters from glass to glass by 0.6 to 1.2 V, depending on the layer, so only the mean of many is a prediction. A state's shares are as our DFT code divides it among the atoms, and another division would give other shares.", "caution": "Some of these results are doubtful; see the notes after them.", "zero_of_the_shifts": "The blank only adds HfO₂ to HfO₂, which should shift nothing, yet its vacuum step lies 0.26 ± 0.05 V from that of the stack with no layer, for an unknown cause. So the zero of these shifts is unsure by about that much, and those from the blank were mostly more negative than the measured ones. This layer's mean shift is negative from the blank and positive from the stack with no layer, so the calculation doesn't show which way it moves a threshold.", "threshold_shift_of_all_cells_V": {"mean": -0.131, "standard_error": 0.073, "cells": 128, "mean_from_the_stack_with_no_layer": 0.133}, "r2SCAN": {"vacuum_step_hafnia_less_silica_eV": -1.897, "slab_gap_eV": 4.089, "highest_filled_state_shares": {"O": 0.95, "Si": 0.04, "Hf": 0.0, "Be": 0.02, "Tb": 0.0}, "lowest_empty_state_shares": {"O": 0.39, "Si": 0.0, "Hf": 0.61, "Be": 0.0, "Tb": 0.0}, "threshold_shift_V": 0.602, "largest_force_left_eV_per_angstrom": 0.116, "dopants": {"Be": {"effective_coordination_number": 3.2, "oxygen_bond_angstrom": 1.59, "share_of_its_oxygens_on_Si": 0.73, "share_of_its_oxygens_on_Hf": 0.33}, "Tb": {"effective_coordination_number": 6.42, "oxygen_bond_angstrom": 2.328, "share_of_its_oxygens_on_Si": 0.38, "share_of_its_oxygens_on_Hf": 0.69}}, "Si_O_Si_bridges": 40, "oxygens_on_one_Si": 16, "O_O_bonds": 0}, "structure_from_the_learned_potentials": {"cell_angstrom": [10.5, 10.5, 28.0], "elements": "O O Si O O O O Si O O O Si O O O Si O Si Si O O O O O O O Si O Si Si O O O Si O O Si O Si O Si O O O O Si O O Si O Si O O O O Si O O Si O O Si Si O O Si Si O Si Si O O O O Hf O O O O O O O O O Hf Hf O Hf Hf O O Hf O Hf O O O Hf O Hf Hf O O O O O O Hf Hf O O O Hf Hf O O Hf O Hf O O Hf O O O Hf O O O O Hf Hf O Hf O O O Hf O O O O Hf Hf O Be O O O Be Be O O O Tb Be Be Tb O O Be", "tags": "10001001100001100100101100100110101011111001100111110011100001001111001122121112221222121112211211212121222122111212121122221221111222112111212111111111111111111", "positions_angstrom": [[6.388, 9.0, 9.963], [10.329, 9.98, 5.516], [3.38, 1.358, 6.219], [6.757, 5.049, 8.413], [0.776, 9.317, 9.985], [6.169, 8.656, 5.716], [4.841, 9.188, 7.898], [3.502, 8.631, 11.83], [2.886, 4.426, 11.398], [3.032, 5.545, 5.291], [8.821, 7.913, 5.592], [7.364, 7.682, 6.259], [7.902, 3.769, 6.444], [8.335, 7.528, 10.615], [3.413, 1.958, 10.587], [0.332, 0.782, 6.334], [10.494, 8.426, 7.624], [4.269, 2.05, 9.209], [10.331, 9.633, 8.713], [9.469, 2.91, 8.44], [9.301, 3.814, 10.943], [4.723, 3.605, 9.04], [5.051, 5.73, 10.397], [5.373, 0.854, 9.405], [10.488, 4.592, 6.736], [1.016, 7.548, 5.325], [10.291, 3.541, 9.753], [3.54, 8.05, 5.953], [9.413, 3.357, 6.879], [3.927, 5.651, 11.558], [6.585, 0.352, 13.953], [0.295, 0.471, 7.938], [8.098, 2.113, 12.664], [10.304, 8.426, 5.994], [3.114, 7.068, 11.602], [1.853, 0.997, 5.899], [0.558, 9.609, 11.543], [4.713, 5.606, 13.007], [1.64, 2.194, 14.404], [1.989, 2.442, 12.845], [6.87, 2.004, 13.846], [9.912, 2.078, 6.012], [6.963, 6.157, 5.956], [6.704, 3.702, 10.805], [0.678, 4.813, 9.176], [3.625, 4.202, 6.057], [1.872, 6.428, 7.456], [2.036, 9.33, 12.31], [7.755, 8.428, 9.356], [3.921, 9.374, 10.466], [5.91, 4.506, 9.703], [10.179, 8.414, 12.333], [3.558, 1.579, 7.826], [3.666, 2.724, 5.367], [1.022, 2.661, 10.369], [5.092, 9.758, 9.396], [4.649, 8.619, 13.017], [4.324, 0.111, 5.752], [2.386, 6.914, 5.973], [5.187, 4.408, 6.424], [7.48, 7.823, 7.859], [8.61, 7.812, 12.206], [4.714, 9.126, 6.297], [2.556, 3.998, 7.28], [8.383, 6.552, 13.191], [2.878, 4.325, 16.133], [2.306, 2.893, 11.316], [10.378, 0.504, 11.848], [6.7, 4.818, 6.802], [1.29, 4.928, 7.692], [5.675, 3.008, 13.452], [8.793, 9.672, 9.196], [6.341, 5.709, 22.645], [1.091, 8.463, 20.884], [4.546, 5.824, 18.536], [1.082, 5.735, 20.693], [2.577, 1.67, 18.191], [1.428, 4.512, 16.957], [10.105, 0.895, 16.804], [4.595, 8.465, 20.873], [4.593, 0.49, 20.688], [6.341, 0.459, 22.64], [9.662, 7.886, 15.297], [2.838, 5.71, 22.639], [9.844, 9.583, 21.182], [8.089, 1.746, 22.277], [4.298, 4.401, 17.007], [8.09, 6.995, 22.275], [0.977, 0.558, 18.485], [2.883, 4.668, 19.174], [2.89, 8.235, 15.149], [4.591, 1.748, 22.271], [4.59, 3.213, 20.882], [4.315, 0.781, 18.558], [6.238, 7.194, 18.913], [9.841, 8.148, 22.709], [1.069, 9.244, 16.899], [9.597, 8.634, 17.185], [6.339, 8.15, 22.696], [4.452, 6.953, 14.714], [4.59, 7.0, 22.266], [5.39, 1.986, 17.515], [6.338, 2.9, 22.706], [6.341, 10.077, 19.059], [1.087, 3.211, 20.881], [9.838, 5.706, 22.645], [8.097, 8.46, 20.884], [7.818, 6.549, 15.121], [9.836, 4.33, 21.175], [9.837, 2.898, 22.702], [0.131, 2.644, 14.905], [9.805, 4.616, 18.975], [8.094, 5.922, 18.518], [2.837, 4.331, 21.175], [7.931, 9.861, 17.104], [2.844, 8.149, 22.696], [2.971, 8.571, 17.196], [9.844, 0.457, 22.654], [8.325, 0.77, 18.584], [7.83, 7.381, 17.042], [2.838, 2.899, 22.702], [2.844, 9.582, 21.171], [8.096, 0.484, 20.696], [4.592, 5.735, 20.689], [4.564, 9.821, 17.125], [1.089, 1.746, 22.274], [2.845, 0.458, 22.638], [9.333, 0.293, 14.175], [2.756, 9.726, 19.003], [6.356, 4.655, 18.731], [6.414, 3.472, 16.804], [6.341, 4.331, 21.176], [8.087, 3.206, 20.882], [1.088, 6.997, 22.273], [10.059, 1.866, 19.014], [2.662, 6.994, 18.348], [8.088, 5.734, 20.693], [1.136, 5.662, 18.637], [7.647, 9.01, 12.823], [9.807, 9.732, 19.024], [1.086, 0.488, 20.693], [2.77, 2.92, 15.323], [6.347, 9.582, 21.171], [6.261, 8.688, 17.541], [10.025, 7.014, 18.298], [5.559, 4.486, 13.74], [6.143, 5.297, 15.005], [1.418, 0.604, 14.729], [7.389, 2.546, 15.288], [6.116, 9.101, 13.56], [10.27, 1.054, 15.24], [4.708, 7.219, 16.841], [7.874, 2.55, 17.865], [3.061, 5.568, 15.131], [9.846, 3.197, 17.072], [7.997, 3.25, 11.427], [9.4, 1.168, 12.811], [0.947, 9.003, 14.473], [6.338, 8.026, 14.861], [8.258, 4.958, 16.651], [7.99, 10.171, 13.832]]}, "structure_after_r2SCAN": {"cell_angstrom": [10.5, 10.5, 28.0], "elements": "O O Si O O O O Si O O O Si O O O Si O Si Si O O O O O O O Si O Si Si O O O Si O O Si O Si O Si O O O O Si O O Si O Si O O O O Si O O Si O O Si Si O O Si Si O Si Si O O O O Hf O O O O O O O O O Hf Hf O Hf Hf O O Hf O Hf O O O Hf O Hf Hf O O O O O O Hf Hf O O O Hf Hf O O Hf O Hf O O Hf O O O Hf O O O O Hf Hf O Hf O O O Hf O O O O Hf Hf O Be O O O Be Be O O O Tb Be Be Tb O O Be", "tags": "10001001100001100100101100100110101011111001100111110011100001001111001122121112221222121112211211212121222122111212121122221221111222112111212111111111111111111", "positions_angstrom": [[6.386, 9.024, 9.96], [10.329, 9.98, 5.516], [3.38, 1.358, 6.219], [6.757, 5.049, 8.413], [0.818, 9.279, 9.928], [6.169, 8.656, 5.716], [4.841, 9.188, 7.898], [3.416, 8.657, 11.724], [2.817, 4.443, 11.251], [3.032, 5.545, 5.291], [8.821, 7.913, 5.592], [7.364, 7.682, 6.259], [7.902, 3.769, 6.444], [8.307, 7.474, 10.519], [3.426, 1.947, 10.555], [0.332, 0.782, 6.334], [10.494, 8.426, 7.624], [4.289, 2.049, 9.189], [10.331, 9.633, 8.713], [9.469, 2.91, 8.44], [9.312, 3.794, 10.936], [4.723, 3.605, 9.04], [4.941, 5.811, 10.234], [5.414, 0.875, 9.381], [10.488, 4.592, 6.736], [1.016, 7.548, 5.325], [10.287, 3.551, 9.725], [3.54, 8.05, 5.953], [9.413, 3.357, 6.879], [3.828, 5.688, 11.399], [6.492, 0.32, 13.788], [0.295, 0.471, 7.938], [7.991, 2.094, 12.506], [10.304, 8.426, 5.994], [3.007, 7.098, 11.487], [1.853, 0.997, 5.899], [0.51, 9.624, 11.45], [4.654, 5.61, 12.816], [1.521, 2.164, 14.221], [1.933, 2.43, 12.696], [6.768, 1.977, 13.684], [9.912, 2.078, 6.012], [6.963, 6.157, 5.956], [6.673, 3.889, 10.858], [0.657, 4.841, 9.17], [3.625, 4.202, 6.057], [1.872, 6.428, 7.456], [1.976, 9.362, 12.228], [7.741, 8.448, 9.329], [3.884, 9.421, 10.395], [5.867, 4.571, 9.681], [10.112, 8.422, 12.217], [3.558, 1.579, 7.826], [3.666, 2.724, 5.367], [1.027, 2.631, 10.233], [5.101, 9.782, 9.374], [4.56, 8.616, 12.902], [4.324, 0.111, 5.752], [2.386, 6.914, 5.973], [5.187, 4.408, 6.424], [7.48, 7.823, 7.859], [8.557, 7.78, 12.099], [4.714, 9.126, 6.297], [2.556, 3.998, 7.28], [8.325, 6.486, 13.028], [2.712, 4.327, 15.873], [2.286, 2.895, 11.194], [10.31, 0.517, 11.696], [6.7, 4.818, 6.802], [1.29, 4.928, 7.692], [5.546, 2.966, 13.341], [8.799, 9.683, 9.212], [6.155, 5.717, 22.36], [0.905, 8.471, 20.599], [4.362, 5.827, 18.27], [0.897, 5.743, 20.408], [2.404, 1.665, 17.917], [1.25, 4.548, 16.658], [9.912, 0.862, 16.562], [4.409, 8.473, 20.587], [4.408, 0.498, 20.402], [6.156, 0.467, 22.355], [9.505, 7.849, 15.093], [2.653, 5.718, 22.353], [9.658, 9.591, 20.896], [7.903, 1.754, 21.992], [4.12, 4.417, 16.754], [7.904, 7.003, 21.989], [0.808, 0.566, 18.22], [2.697, 4.66, 18.892], [2.735, 8.182, 14.933], [4.405, 1.756, 21.986], [4.404, 3.221, 20.597], [4.147, 0.775, 18.26], [6.057, 7.203, 18.656], [9.655, 8.156, 22.424], [0.9, 9.223, 16.662], [9.422, 8.632, 16.96], [6.153, 8.158, 22.411], [4.316, 6.934, 14.504], [4.405, 7.008, 21.981], [5.195, 1.983, 17.202], [6.153, 2.908, 22.42], [6.153, 10.088, 18.77], [0.901, 3.219, 20.596], [9.652, 5.714, 22.36], [7.911, 8.468, 20.599], [7.713, 6.523, 14.935], [9.65, 4.338, 20.889], [9.652, 2.906, 22.417], [-0.004, 2.613, 14.654], [9.632, 4.609, 18.704], [7.937, 5.916, 18.27], [2.652, 4.339, 20.889], [7.751, 9.852, 16.824], [2.658, 8.157, 22.41], [2.805, 8.565, 16.958], [9.658, 0.465, 22.368], [8.144, 0.775, 18.296], [7.682, 7.376, 16.836], [2.652, 2.907, 22.416], [2.658, 9.59, 20.885], [7.91, 0.492, 20.411], [4.406, 5.743, 20.404], [4.388, 9.817, 16.838], [0.903, 1.754, 21.988], [2.659, 0.466, 22.353], [9.232, 0.254, 13.982], [2.587, 9.731, 18.733], [6.181, 4.66, 18.439], [6.231, 3.485, 16.545], [6.155, 4.339, 20.891], [7.901, 3.214, 20.596], [0.902, 7.005, 21.988], [9.886, 1.878, 18.731], [2.479, 6.991, 18.097], [7.902, 5.742, 20.407], [0.956, 5.652, 18.357], [7.566, 8.952, 12.711], [9.624, 9.738, 18.76], [0.9, 0.496, 20.407], [2.634, 2.883, 15.152], [6.162, 9.59, 20.886], [6.088, 8.676, 17.255], [9.86, 7.017, 18.071], [5.461, 4.467, 13.545], [6.016, 5.256, 14.831], [1.291, 0.585, 14.568], [7.339, 2.534, 15.101], [6.022, 9.09, 13.437], [10.164, 1.023, 15.022], [4.527, 7.206, 16.61], [7.672, 2.565, 17.645], [2.914, 5.533, 14.832], [9.643, 3.193, 16.778], [7.966, 3.307, 11.376], [9.3, 1.156, 12.646], [0.801, 8.963, 14.302], [6.211, 8.017, 14.729], [8.133, 4.967, 16.4], [7.895, 10.131, 13.69]]}, "notes_on_the_results": {"known_limit": "Where our DFT code holds a lanthanide's 4f shell in the core, it uses pslibrary's PAW files with an added f projector. That projector was set by agreement with VASP, so a repeat in VASP isn't wholly independent. "}, "run_times": ["melt and quench of 2 cells with the learned potential PET-MAD, 64 runs (161 atoms): 2,638 to 6,477 s each on 4 vCPUs (AMD EPYC, Intel Xeon).", "r²SCAN relaxation in our DFT code, 128 runs (161 atoms): 132 to 972 s each on 16 vCPUs (AMD EPYC, Intel Xeon).", "HSE06 single point in our DFT code, 4 runs (161 atoms): 801 to 875 s each on 16 vCPUs (AMD EPYC, Intel Xeon)."]}